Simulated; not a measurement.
{"formula": "CaMgPd2Ge2", "space_group": "P-3m1", "property": "plasma frequency and Fermi velocity", "method": {"name": "r²SCAN", "program": "The DFT code and BoltzTraP2 26.3.1", "known_error": "In our tests on 28 metals, its plasma frequencies missed the measured ones by 13% in the median and were mostly too high, most of all in the magnets Fe and FeSn, at 1.7 and 2.6 times the measured."}, "notes": ["BoltzTraP2 interpolated the bands from 238 irreducible k-points. The sums over the Fermi surface are at 300 K, without spin–orbit coupling. The plasma frequency is Drude's, unscreened. All electrons are taken to have one mean free path λ, which isn't calculated. Correlations that make electrons heavier are left out."], "values": {"plasma_frequency_eV": 5.58, "rms_fermi_velocity_1e5_m_per_s": 7.16, "resistivity_times_mean_free_path_1e-16_ohm_m2": 12.1, "lowest_plasma_frequency_eV": 2.88, "highest_plasma_frequency_eV": 6.53, "resistivity_times_mean_free_path_along_best_axis_1e-16_ohm_m2": 9.21, "resistivity_times_mean_free_path_along_worst_axis_1e-16_ohm_m2": 32.0}, "structure": {"cell": {"a": 4.331, "c": 6.988}, "sites": [["Ca", "1a", 0, 0, 0], ["Mg", "1b", 0, 0, 0.5], ["Pd", "2d", "1/3", "2/3", 0.331], ["Ge", "2d", "1/3", "2/3", 0.7191]], "relaxed_in": "r²SCAN", "starting_structure": "a calculated one from the Alexandria database"}, "ground_state": {"method": "r²SCAN", "program": "dft", "energy_above_hull_meV_per_atom": 10, "magnetic_order": "none"}, "notes_on_the_results": {"notes": ["The plasma frequency is 6.53 eV in the ab plane and 2.88 along c, with a root mean square of 5.58. On their own k-mesh, these sums have 0.44 states per eV and atom at the Fermi level.", "The resistivity times λ is 9.21 × 10⁻¹⁶ Ω m² in the ab plane and 32.0 along c, with a harmonic mean of 12.1."]}, "run_times": {"this_property": ["r²SCAN single point with band energies, 2 runs (6 atoms, 450 k-points): 18 s (bands at 82 k-points) and 27 s (bands at 238 k-points) on 4 vCPUs (AMD EPYC).", "r²SCAN single point with band energies (6 atoms, 450 k-points, bands at 320 k-points): 11 s on 16 vCPUs (AMD EPYC).", "BoltzTraP2, band interpolation and Boltzmann transport, 2 runs (6 atoms, 5 bands): 10 s (82 irreducible k-points) and 11 s (238 irreducible k-points) on 4 vCPUs (AMD EPYC).", "Together these used 7.3 vCPU-minutes."]}}